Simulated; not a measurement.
{"film": "Ru", "face": "Ru(0001)", "precursor": "Ru(CO)5", "co_reactants": ["(CH3)2NNH2"], "about": "A calculated cycle of thermal atomic layer deposition (ALD), in growth on one face of the film itself, so it says nothing of nucleation on another material. Its values are calculated, and use a measurement only where they say so. The precursor and the process may never have been tried, and volatility wasn't calculated. * marks an adsorbed species, (g) a gas and (s) a solid. Formulas show which atoms are joined, and no multiple bonds.", "caveat": "In rev-vdW-DF2's tests of this slab with Cl, CO and an adatom, a finer k-mesh than the energies' moved an energy of adsorption by up to 0.01 eV (0.5%), a wider cell (where the site was the same) by 0.01 eV (0.6%), and more held layers by 0.07 eV (3.3%), where the percentages are of those energies' mean size.", "series": ["Thermal ALD on Ru(0001) with (CH3)2NNH2, in which the metal's precursor changes", "Thermal ALD on Ru(0001) from Ru(CO)5, in which the co-reactant changes", "Thermal ALD from Ru(CO)5 and (CH3)2NNH2, in which the film or its face changes"], "conditions": "Ru(CO)5 at 10 Pa for 2 s, then (CH3)2NNH2 at 100 Pa for 10 s, each followed by 5 s in vacuum.", "method": {"slab": "The slab was cut from the crystal at rev-vdW-DF2's lattice (a = 2.711, c = 4.276 Å), and is 6.4 Å thick, with its lowest 50% of atoms held.", "dft": "Plane-wave PAW DFT in our DFT code. Each adsorbed fragment and each step was calculated alone on a slab about 11 to 14 Å wide. Learned potentials proposed poses and paths, and rev-vdW-DF2 gave the structures and the adsorbates' harmonic vibrations. r²SCAN+rVV10, optB88-vdW and RPBE are single points on those. optB88-vdW is close kin to rev-vdW-DF2, so their agreement shows little. RPBE has no dispersion, and can leave a molecule unbound on those structures, which acts as a false barrier to its landing, so its kinetics means little for bulky precursors.", "network": "The steps were listed by rule: the loss of each ligand, the scissions of small fragments, chosen transfers of H and of ligands, and the ways to volatile products. A step outside that list may be faster. A metal complex or silane that any of our cycles doses is taken only in the pose in which it lands, even where a step makes it on the face. Some have a form that is lower by 0.2 to about 2 eV, so such a step can be far too slow. A larger ligand breaks down only by the one or two routes that a rough search with the learned potential PET-MAD found easiest, and takes H in one order. That choice matters: for one Ru precursor, adding other cycles' carbon fragments cut the growth 7 to 600 times, and the precursor's own deposition thousands of times.", "rates": "Harmonic transition-state theory, on the adsorbates' own modes less a saddle's lowest, with those under 50 cm⁻¹ raised to that, and ideal gases with their full entropy. There's no tunnelling, and equivalent paths count once. Diffusion and a molecule's landing in its adsorbed state are assumed to have no barrier. An atom joins or leaves a solid, with no barrier, as a bare adatom. On a flat face a lone one usually lies well above the solid, so the last ligand may leave more easily at a real step or island. A metal atom can also do so with one of the face's O, as at a kink, and in a further run with one halogen. Either can give etching, which may or may not be real. Where DFT's layers of a compound film's own elements, or of Al or Zn, gather into islands, atoms also pass straight between those and the solids, which can speed etching as well as growth, though a step's values are a lone adatom's. Other atoms first have to leave theirs.", "simulation": "Our own mean-field rate equations, with 15 sites a nm² and nothing fitted to measurements, ran from the clean face for up to 100 cycles. Residues can go on building up for thousands, so even a growth that isn't marked as still changing may later fall, or stop. By-products never return, one with a metal, Si or B but no C or H leaves no faster than its vapour pressure in that functional allows (where it isn't also a reactant, and the calculated solids and 100 Pa of O2 can make it up; RPBE's is often many powers of ten above the others', and can give false etching), and the face keeps its structure. In a cycle, residues stay on top and block the face, and a solid that their chemical potentials favour is only noted. The precursor was also run by itself, on the steps that all its cycles on this face share, and once more with its metal's carbides, nitrides, oxides and phosphides free to grow and one atomic layer of the film within reach. Any carbon of its own can also become graphite, with no barrier, in a third such run, and in no other. In those three its own O, and its N except on a nitride, are crowded as its other fragments are. No other solid has a surface of its own, so the model can miss the growth of an oxide that ends a real window. The cycles ended sooner only where they repeated exactly, or were very slow to integrate. Any others are marked as still changing if their deposit varied by over 5% plus 0.005 atoms a nm² in the last 30, unless they swing. A swing's mean can depend on the time steps. Bare foreign adatoms that are under 1e-20 a site name no solid, unless the face also holds islands of them, or bare carbon chains.", "crowding": "A fragment's binding weakens as in DFT's layers of it, or of one with the same two or more atoms other than H, and steeply beyond the densest, which a small cell can make too sharp for a large ligand. Any other, and NH3, is raised by the layer's spreading pressure times its van der Waals footprint, and if it's volatile by at most its binding. Any attraction in DFT's layers is left out, unless single atoms gather into islands. A gas with a calculated vapour pressure counts as volatile above 1e-4 Pa, a sharp switch that can itself start or stop the growth. Only this cycle's own layers lend their curves, so another cycle on this face may crowd the same fragment differently. A molecule that may lie on top of the layer takes almost no room, so one that evaporates slowly can pile up past a layer. A metal complex's saddle is raised as its reactants are, and any other by the mean of its two sides. There are no hydrogen bonds between unlike species, so NH3 and H2O are hindered too much. In 5678 of our rev-vdW-DF2 calculations of a fragment or a saddle in a layer of another, made after this rule was chosen, the mean rise was 0.52 eV, and 0.80 eV by this rule, whose mean error was 0.50 eV (77% of the rises' mean size). 40% of those layers were of O, CO, Cl or F, and 75% on pure metals. A full layer can jam, since a step's products need their whole size in it, which can give a false lack of growth. Growth can be very sensitive to those sizes: making one residue 7% smaller cut one cycle's a hundredfold, and giving fragments that differ only in H their own sizes, in place of one, moved some onsets by over 200 K, in several functionals alike. The model also assumes that H crowds only H, that bare metal atoms crowd only each other, that a co-reactant's own O, N, halogen, Si, B, Al or Zn species crowd only each other (but for O beside a halide or oxide precursor), and that all the rest crowd each other. In DFT's layers those groups do crowd each other. The assumption stands in for a real layer's defects and for reactions on top of it, so the groups' amounts can add up to more than a real face holds. One further run has a single group. Where a layer was calculated in two cells, and its lone fragment binds more strongly in the wider one than in the narrower, that gain is left out, as is any smaller repulsion."}, "checks_against_measurements": ["This model missed our pass mark against published processes (70% of each outcome right, and temperatures within 50 K, better than guessing their median and 75% in order). So did an earlier version, whose cases guided its changes. It ran at its own doses, on flat faces, and is fitted to no case, but wasn't built blind to any. Growth counted, self-limited or not, at any temperature that the paper tried, unless one foreign solid stayed favoured. The figures are rev-vdW-DF2's. Its new cases are too few for a pass. Of 6 processes that grew the metal, it grew it in 3, but all of those are just old cases with one more dose. In 6 that grew an oxide or a nitride, it grew no metal, but nothing else either. For 7 precursors, its temperatures of decomposition were a mean 219 K from the published ones (42% of the absolute temperature; +162 K with its sign), or 120 K (23%; +40 K) if their carbon can become graphite, against 85 K for guessing their median. Many of the published ones are only upper bounds, and one is disputed. On the old cases, which are no test of the changes, it grew the metal in 19 of the 24 that did (RPBE in 4, and rev-vdW-DF2 in 2 if every adsorbate crowds every other), and wrongly in 3 of the 11 that didn't. It was off by 78 K (16%; +58 K) in 18 lowest reported temperatures of growth, against 47 K for guessing, and by 267 K (50%; +255 K) in 8 of decomposition, or 126 K (24%; +37 K) with graphite, against 86 K. Temperatures outside 50 to 650 °C count as those ends, and without graphite 9 of the 15 precursors didn't decompose below 650 °C. Most of the processes that grew the metal burn the ligands of Ru, Rh or Ir, and none confirms the model's growth from a chloride, or of a silicide or an aluminide.", "Against the tabulated enthalpies of 26 whole reactions of 12 precursors (halides, carbonyls and RuO₄), for each molecule of precursor, the mean absolute error was 1.57 eV (47% of the mean size) in rev-vdW-DF2, 1.59 (47%) in r²SCAN+rVV10, 1.94 (57%) in optB88-vdW and 1.76 (52%) in RPBE. Every one was too far uphill in every method, so the methods' spread doesn't show this error. VASP repeated three of them in all but RPBE, and was a further 0.05 to 0.36 eV uphill (2% to 13% of the error). In rev-vdW-DF2, 93 differences between them of over 0.3 eV (5.1 on average) were 15% off, and 95% had the right sign. So rev-vdW-DF2 missed our pass mark (0.5 eV and 15%). For 3 that burn two precursors' ligands, the mean absolute error was 5.53 eV (8.9% of the mean size) in rev-vdW-DF2, 4.46 (7.1%) in r²SCAN+rVV10, 5.67 (9.1%) in optB88-vdW and 4.88 (7.8%) in RPBE. So rev-vdW-DF2 missed our pass mark (the same).", "Against 15 barriers of small molecules on Ru, Rh, Ir and NiAl, derived from measurements (three are those of functionals that match molecular beams, one of them RPBE), the mean absolute error was 0.41 eV (46% of the mean size) in rev-vdW-DF2, 0.50 (55%) in r²SCAN+rVV10, 0.35 (39%) in optB88-vdW and 0.16 (18%) in RPBE. On average rev-vdW-DF2 put the 7 from the gas 0.56 eV (77%) too low, the 5 splittings on the surface 0.29 eV (31%) too low and the 3 recombinations 0.28 eV (22%) too high. In rev-vdW-DF2, 29 differences between them of over 0.2 eV (0.87 on average) were 58% off, and 86% had the right sign. So rev-vdW-DF2 missed our pass mark (0.2 eV and 25%, with differences under 50% off and 85% right in sign). RPBE met it. Trends between faces are barely tested. No measured case had a halogen, a precursor or a large ligand, or was on Mo or a silicide.", "Against 9 binding energies of H, O and small molecules on Ru, Rh and Ir, derived from measurements, the mean absolute error was 0.33 eV (29% of the mean size) in rev-vdW-DF2, 0.49 (43%) in r²SCAN+rVV10, 0.33 (29%) in optB88-vdW and 0.29 (25%) in RPBE. In rev-vdW-DF2, all of them were too strong. RPBE's error is mostly that of NH₃ and two alkanes, which it binds too weakly or not at all. In rev-vdW-DF2, 7 differences between them of over 0.2 eV (0.61 on average) were 25% off, and 100% had the right sign. So rev-vdW-DF2 missed our pass mark (0.2 eV and 25%, with differences under 50% off and 85% right in sign). Trends between faces are barely tested. No measured case had a halogen, a precursor or a large ligand, or was on Mo or a compound."], "this_network": {"fragments": 71, "steps": {"with a saddle": 118, "with no saddle on their lowest proposed path": 2, "with an estimated top": 1}, "layers": 16}, "how_steps_are_given": "Each functional's list is the reaction energy and the barrier (electronic, in eV), and log10 of the rate constant per second at 200, 300 and 400 °C. All are for the bare face, and count from reactants that lie apart, so crowding changes them. A rate is the constant times each reactant's coverage, and a landing's is for one site at its dose's pressure. The bonds and the prefactor are rev-vdW-DF2's, and the prefactor goes with the electronic barrier at 300 °C. The lists of fastest steps rank only scissions, chosen transfers and desorption, and not additions or most other reverse steps, which may be faster.", "cycle": {"simulation": "rev-vdW-DF2's at 75 °C", "outcome": "unlimited growth, with solid C favoured", "its last cycle's balance for each Ru atom, to two figures, without traces but with side reactions, which an endless supply of gas can make huge": "Ru(CO)5(g) → Ru(s) + 5 CO(g)", "route": "One closed route along that cycle's net flows, for one unit of Ru. Others run beside it, so its net reaction needn't be the balance. On balance this route takes up no (CH3)2NNH2.", "net": {"reaction": "Ru(CO)5(g) → Ru(s) + 5 CO(g)", "electronic energy, and free energy at 200, 300 and 400 °C with each gas at 1 bar, in eV": {"rev-vdW-DF2": [3.42, 0.5, -0.06, -0.6], "r²SCAN+rVV10": [3.63, 0.71, 0.15, -0.39], "optB88-vdW": [3.33, 0.4, -0.15, -0.7], "RPBE": [3.18, 0.25, -0.3, -0.85]}, "agreement": "The functionals disagree on the sign at 300 °C, where they differ by up to 0.45 eV, or 273% of its mean size.", "by_other_methods": {"about": "Enthalpy at 298 K, partly from measurement. The gases and the solid's free atoms are in each method, in Gaussians, with rev-vdW-DF2's vibrations. The atoms condense by their elements' measured enthalpies of sublimation (CRC Handbook, 2000), and a compound forms from its elements in rev-vdW-DF2. It has no spin–orbit coupling, whose lowering of a heavy atom would put deposition further downhill. No rate or simulation uses it. Against the tabulated enthalpies of 12 reductions of gaseous halides and oxides by H₂, the mean absolute error was 0.46 eV (20% of the mean size) in ωB97M-V, 0.55 (23%) in ωB97M(2) and 0.35 (15%) in CCSD(T). So ωB97M-V missed our pass mark (0.5 eV and 15%). On the 26 reactions by which the slabs' methods were checked, the mean absolute error was 0.72 eV (21% of the mean size) in ωB97M-V, 0.85 (25%) in ωB97M(2) and 0.32 (9.4%) in CCSD(T). On the 3 that burn ligands, the mean absolute error was 1.68 eV (2.7% of the mean size) in ωB97M-V, 1.68 (2.7%) in ωB97M(2) and 0.32 (2.1%) in CCSD(T) (on the 1 that gave a value). No scored case had Rh or Ir.", "enthalpy_at_25_°C_eV": {"CCSD(T)": 1.84, "ωB97M-V": 1.41, "ωB97M(2)": 2.31}}}, "doses": [{"dose": "Ru(CO)5", "sum": "Ru(CO)5(g) → Ru(s) + 5 CO(g)", "steps": [{"step": "Ru(CO)5(g) → Ru(CO)5*", "rev-vdW-DF2": [-4.55, 0.0, 3.7, 3.7, 3.6], "r²SCAN+rVV10": [-5.32, 0.0, 3.7, 3.7, 3.6], "optB88-vdW": [-4.32, 0.0, 3.7, 3.7, 3.6], "RPBE": [-2.15, 0.0, 3.7, 3.7, 3.6]}, {"step": "Ru(CO)5* → Ru(CO)4* + CO*, with no saddle by assumption", "note": "Many starts of Ru(CO)5* fell apart as they relaxed on the learned potential PET-MAD, so the simulation lets it split and rejoin with no saddle, beside any path that has one. DFT didn't test that.", "reaction_energy_eV": {"rev-vdW-DF2": -0.22, "r²SCAN+rVV10": -0.18, "optB88-vdW": -0.19, "RPBE": -0.45}}, {"step": "Ru(CO)4* → Ru(CO)3* + CO*", "rev-vdW-DF2": [-0.49, 0.24, 11.0, 11.5, 11.9], "r²SCAN+rVV10": [-0.46, 0.36, 9.8, 10.5, 11.0], "optB88-vdW": [-0.59, 0.1, 12.5, 12.8, 12.9], "RPBE": [-0.72, 0.0, 13.0, 13.1, 13.1], "bonds_at_the_saddle": "Ru–O 2.75 Å", "log10_prefactor": 13.6}, {"step": "Ru(CO)3* → Ru(CO)2* + CO*", "note": "Its top isn't a converged saddle, but is held where a learned potential's was.", "rev-vdW-DF2": [-0.11, 0.21, 11.0, 11.3, 11.6], "r²SCAN+rVV10": [-0.18, 0.24, 10.7, 11.1, 11.4], "optB88-vdW": [-0.08, 0.23, 10.8, 11.2, 11.5], "RPBE": [-0.05, 0.26, 10.4, 10.9, 11.2], "log10_prefactor": 13.2}, {"step": "Ru(CO)2* → Ru(CO)* + CO*", "rev-vdW-DF2": [0.18, 0.41, 9.1, 9.9, 10.5], "r²SCAN+rVV10": [0.25, 0.51, 8.0, 9.0, 9.7], "optB88-vdW": [0.07, 0.33, 10.0, 10.6, 11.1], "RPBE": [-0.23, 0.13, 12.1, 12.4, 12.6], "bonds_at_the_saddle": "Ru–O 3.27 Å", "log10_prefactor": 13.5}, {"step": "Ru(CO)* → Ru* + CO*", "rev-vdW-DF2": [-0.19, 0.27, 10.0, 10.5, 10.9], "r²SCAN+rVV10": [-0.21, 0.27, 9.9, 10.5, 10.8], "optB88-vdW": [-0.22, 0.26, 10.1, 10.5, 10.9], "RPBE": [-0.22, 0.31, 9.6, 10.2, 10.6], "bonds_at_the_saddle": "Ru–C 2.84 Å", "log10_prefactor": 12.9}, {"step": "CO* → CO(g)", "times": "5", "rev-vdW-DF2": [2.03, 2.03, -5.3, -1.7, 0.8], "r²SCAN+rVV10": [2.22, 2.22, -7.3, -3.4, -0.6], "optB88-vdW": [1.99, 1.99, -4.8, -1.3, 1.1], "RPBE": [1.65, 1.65, -1.2, 1.7, 3.7], "log10_prefactor": 16.2}, {"step": "Ru* → Ru(s)", "reaction_energy_eV": {"rev-vdW-DF2": -1.34, "r²SCAN+rVV10": -1.37, "optB88-vdW": -1.26, "RPBE": -1.24}}]}]}, "competing_reactions": {"fastest_steps_of_each_reactant_and_ligand": {"Ru(CO)5*": [{"step": "Ru(CO)5* → Ru(CO)4* + CO*", "rev-vdW-DF2": [-0.22, 0.04, 12.5, 12.6, 12.6], "r²SCAN+rVV10": [-0.18, 0.08, 12.0, 12.2, 12.3], "optB88-vdW": [-0.19, 0.01, 12.8, 12.8, 12.8], "RPBE": [-0.45, 0.0, 13.0, 13.1, 13.1], "bonds_at_the_saddle": "Ru–O 2.89 Å", "log10_prefactor": 12.9}, {"step": "Ru(CO)5* → Ru(CO)5(g)", "rev-vdW-DF2": [4.55, 4.55, -28.8, -20.4, -14.5], "r²SCAN+rVV10": [5.32, 5.32, -37.0, -27.1, -20.2], "optB88-vdW": [4.32, 4.32, -26.4, -18.4, -12.8], "RPBE": [2.15, 2.15, -3.3, 0.7, 3.5], "log10_prefactor": 19.6}], "(CH3)2NNH2*": [{"step": "(CH3)2NNH2* → N(CH3)2* + NH2*", "rev-vdW-DF2": [-1.45, 0.34, 10.3, 10.8, 11.2], "r²SCAN+rVV10": [-1.55, 0.44, 9.3, 10.0, 10.4], "optB88-vdW": [-1.44, 0.3, 10.7, 11.2, 11.5], "RPBE": [-1.33, 0.34, 10.3, 10.8, 11.2], "bonds_at_the_saddle": "N–N 1.93 Å", "log10_prefactor": 13.8}, {"step": "(CH3)2NNH2* → CH3N(CH2)NH2* + H*", "rev-vdW-DF2": [-0.5, 0.55, 8.1, 8.9, 9.5], "r²SCAN+rVV10": [-0.57, 0.54, 8.2, 9.0, 9.5], "optB88-vdW": [-0.39, 0.66, 7.0, 7.9, 8.6], "RPBE": [-0.31, 0.7, 6.5, 7.6, 8.3], "bonds_at_the_saddle": "C–H 1.45 Å", "log10_prefactor": 13.7}, {"step": "(CH3)2NNH2* → (CH3)2NNH2(g)", "rev-vdW-DF2": [1.81, 1.81, -0.5, 2.6, 4.8], "r²SCAN+rVV10": [2.06, 2.06, -3.3, 0.4, 2.9], "optB88-vdW": [1.81, 1.81, -0.5, 2.6, 4.8], "RPBE": [0.49, 0.49, 13.0, 13.1, 13.1], "log10_prefactor": 18.5}], "CO*": [{"step": "CO* → CO(g)", "values": "as above"}, {"step": "CO* → C* + O*", "rev-vdW-DF2": [-0.25, 2.03, -8.7, -5.1, -2.5], "r²SCAN+rVV10": [-0.44, 2.07, -9.1, -5.4, -2.8], "optB88-vdW": [-0.18, 2.13, -9.8, -5.9, -3.2], "RPBE": [0.21, 2.42, -12.9, -8.5, -5.4], "bonds_at_the_saddle": "C–O 1.77 Å", "log10_prefactor": 12.8}]}, "the_precursor_alone": {"about": "One dose and purge of the precursor on the clean face at 400 °C, in rev-vdW-DF2's simulation.", "gases_given_off_less_taken_up_per_nm2": {"CO(g)": 650000, "Ru(CO)5(g)": -130000}, "left_on_each_nm2": {}, "one_of_its_routes": "Ru(CO)5(g) → Ru(s) + 5 CO(g)", "steps": [{"step": "Ru(CO)5(g) → Ru(CO)5*", "values": "as above"}, {"step": "Ru(CO)5* → Ru(CO)4* + CO*, with no saddle by assumption", "values": "as above"}, {"step": "Ru(CO)4* → Ru(CO)3* + CO*", "values": "as above"}, {"step": "Ru(CO)3* → Ru(CO)2* + CO*", "values": "as above"}, {"step": "Ru(CO)2* → Ru(CO)* + CO*", "values": "as above"}, {"step": "Ru(CO)* → Ru* + CO*", "values": "as above"}, {"step": "CO* → CO(g)", "times": "5", "values": "as above"}, {"step": "Ru* → Ru(s)", "values": "as above"}]}, "by_thermodynamics": {"about": "Each reactant's most favourable overall reaction by itself or with the film, whatever its rate, among the calculated solids and this network's gases, by rev-vdW-DF2's free energy at 300 °C.", "Ru(CO)5": {"reaction": "Ru(CO)5(g) → Ru(s) + 5/2 C(s) + 5/2 CO2(g)", "electronic energy, and free energy at 200, 300 and 400 °C with each gas at 1 bar, in eV": {"rev-vdW-DF2": [-2.92, -3.33, -3.42, -3.5], "r²SCAN+rVV10": [-3.01, -3.42, -3.51, -3.6], "optB88-vdW": [-2.74, -3.15, -3.24, -3.33], "RPBE": [-2.17, -2.57, -2.67, -2.75]}, "agreement": "The functionals agree on the sign at 300 °C, where they differ by up to 0.84 eV, or 26% of its mean size."}, "(CH3)2NNH2": {"reaction": "(CH3)2NNH2(g) → N2(g) + 2 CH4(g)", "electronic energy, and free energy at 200, 300 and 400 °C with each gas at 1 bar, in eV": {"rev-vdW-DF2": [-1.71, -3.26, -3.54, -3.81], "r²SCAN+rVV10": [-1.76, -3.32, -3.59, -3.87], "optB88-vdW": [-1.83, -3.38, -3.66, -3.94], "RPBE": [-2.3, -3.86, -4.13, -4.41]}, "agreement": "The functionals agree on the sign at 300 °C, where they differ by up to 0.59 eV, or 16% of its mean size."}}, "decomposition_in_the_gas": {"method": "Single points in Gaussian bases in our DFT code, on PBE0-D3(BJ) structures, for the single steps that a search with the learned potential OrbMol-v2 found likeliest. Saddles have transition-state theory's rates, and bonds that break without one a ceiling, from rejoining at every collision. The rates are for 10 Pa of the vapour in 100 Pa of N2, and are forward ones alone, so less is lost where the products rejoin. Surfaces, chains and routes of several steps aren't counted, and can be far faster. Against 5 measured rates of silanes' and aluminium alkyls' eliminations at high pressure, the rates were off by a mean factor of 18.1 in ωB97M-V, 19.8 in PBE0-D3(BJ) and 86.0 in r²SCAN-D4. As free-energy barriers, in ωB97M-V, 8 differences between them of over 0.2 eV (0.68 on average) were 29% off, and 100% had the right sign. So ωB97M-V missed our pass mark (tenfold, with differences under 50% off and 85% right in sign). No transition metal's rate was checked, nor the slowing at low pressure. These rates aren't in the simulation.", "Ru(CO)5": {"fastest_at_400_°C": "Ru(CO)5 → Ru(CO)4 + CO", "log10 of a ceiling on the calculated channels' forward rate per second at 200, 300 and 400 °C": {"ωB97M-V": [3.6, 5.0, 5.8], "PBE0-D3(BJ)": [2.6, 4.4, 5.4], "r²SCAN-D4": [2.2, 4.2, 5.2], "ωB97M(2)": [2.8, 4.5, 5.4], "CCSD(T)": [3.7, 5.1, 5.8]}}, "(CH3)2NNH2": {"fastest_at_400_°C": "(CH3)2NNH2 → N(CH3)2 + NH2", "log10 of a ceiling on the calculated channels' forward rate per second at 200, 300 and 400 °C": {"ωB97M-V": [-9.6, -4.9, -1.7], "PBE0-D3(BJ)": [-8.5, -4.0, -1.1], "r²SCAN-D4": [-6.3, -2.5, 0.1], "ωB97M(2)": [-10.2, -5.3, -2.0], "CCSD(T)": [-9.4, -4.7, -1.6]}}}}, "simulated_growth": {"about": "Simulated every 25 °C. Growth is the metal's atoms a nm² in the last cycle, and counts from 0.15. It's unlimited, as in chemical vapour deposition, if it's over 30 or if a dose of the precursor by itself still deposits over a quarter as much after 200 to 1,900 s of it, on the shared steps, which lack any traps or routes that this cycle's add. That deposit may then still be changing, by tenfold or more. What one reactant deposits otherwise is named at about that share, and etching is a net loss of the metal. Such rates assume an endless supply of gas. Self-limited growth needn't be saturated, since the cycle may clear the residues that stop a reactant by itself. A window is where growth is self-limited, the metal's share of the deposit is within 9 at.% of the film's, the precursor doesn't go on depositing with its residues, and no foreign solid is named. One is named only if it's favoured at the end of every dose (in unlimited growth, of the precursor's), among the elements and the incomplete set of compounds, nearly all binary, that were calculated. The face also has to hold over one atom a nm² of each of its foreign elements, even if only in whole ligands, so a solid may be favoured within a window too. Of several, the one that gains most for each of its atoms is named, though another may be more stable. All four functionals put every checked deposition from a halide, a carbonyl or RuO4 too far uphill, by about half of its enthalpy's mean size, so a lack of growth, or etching, may be false even where they agree.", "doubt": "The precursor's carbon has no sink in the model's main runs, so any that stays shuts the face, and limits the growth by assumption. A lack of deposition by the precursor alone, or a window's upper end, is therefore no sign that it's stable. In the other limit, if its carbon can also become graphite with no barrier, which may be too easy, the precursor alone first goes on depositing at 75 °C in rev-vdW-DF2. Only bare C atoms and chains become graphite, so any other fragments can jam the face, and delay that by over 100 K.", "rev-vdW-DF2": {"outcomes": {"50 °C": "no growth of Ru, with solid C favoured", "75 to 650 °C": "unlimited growth, with solid C favoured"}, "°C": [100, 150, 200, 250, 300, 350, 400], "Ru in a cycle": [0.47, 43, 1200, 13000, 99000, 140000, 130000], "Ru from the precursor alone, with no sink for its carbon": [3.2, 57, 1500, 20000, 130000, 140000, 130000], "Ru from the precursor alone, if its residues can form solids, and its carbon graphite, with no barrier": [3.2, 57, 1500, 20000, 130000, 140000, 130000], "C left in broken ligands by its first dose": [0, 0, 0, 0, 0, 0, 0], "at_50_°C_where_the_cycles_give_no_growth": {"left_on_each_nm2": {"N*": 4.3, "CH*": 4.0, "H*": 4.0, "Ru(CO)5*": 1.8}, "most_limiting_step": "CO* → CO(g), in the dose and purge of Ru(CO)5. Its barrier on the bare face is 2.03 eV. Made ten times faster both ways, it raises the growth a few cycles later from 0.097 to 0.27, the most of 5 tried that pile up no residue. Over the last 20 of 200 more cycles the mean growth is 0.27 with that haste, and 0.097 without."}}, "r²SCAN+rVV10": {"outcomes": {"50 to 125 °C": "no growth of Ru, with solid C favoured", "150 to 650 °C": "unlimited growth, with solid C favoured"}, "°C": [100, 150, 200, 250, 300, 350, 400], "Ru in a cycle": [0.15, 1.2, 80, 1800, 19000, 120000, 130000], "Ru from the precursor alone, with no sink for its carbon": [0.066, 5.2, 100, 2000, 22000, 130000, 130000], "Ru from the precursor alone, if its residues can form solids, and its carbon graphite, with no barrier": [0.066, 5.2, 100, 2000, 22000, 130000, 130000], "earlier_cycles_that_did_grow_where_the_last_doesn't,_if_ten_or_more": {"100 °C": 61, "125 °C": 50}, "C left in broken ligands by its first dose": [0, 0, 0, 0, 0, 0, 0.009], "at_125_°C_where_the_cycles_give_no_growth": {"left_on_each_nm2": {"CCO*": 9.5, "NH*": 9.2, "H*": 3.6, "N*": 1.3}, "most_limiting_step": "CO* → CO(g), in the dose and purge of Ru(CO)5. Its barrier on the bare face is 2.22 eV. Made ten times faster both ways, it raises the growth a few cycles later from 0.1 to 0.58, the most of 14 tried that pile up no residue. Over the last 20 of 200 more cycles the mean growth is 0.62 with that haste, and 0.1 without."}}, "optB88-vdW": {"outcomes": {"50 to 650 °C": "unlimited growth, with solid C favoured"}, "°C": [100, 150, 200, 250, 300, 350, 400], "Ru in a cycle": [1.9, 160, 2600, 29000, 140000, 140000, 130000], "Ru from the precursor alone, with no sink for its carbon": [5.5, 210, 4700, 50000, 140000, 140000, 130000], "Ru from the precursor alone, if its residues can form solids, and its carbon graphite, with no barrier": [5.5, 210, 4700, 50000, 140000, 140000, 130000], "still_changing_in_the_last_cycle": "200 °C", "C left in broken ligands by its first dose": [0, 0, 0, 0, 0, 0, 0]}, "RPBE": {"outcomes": {"50 to 350 °C": "unlimited growth, with solid C favoured", "375 to 650 °C": "unlimited growth"}, "°C": [100, 150, 200, 250, 300, 350, 400], "Ru in a cycle": [680, 14000, 120000, 150000, 140000, 140000, 130000], "Ru from the precursor alone, with no sink for its carbon": [770, 15000, 130000, 150000, 140000, 140000, 130000], "Ru from the precursor alone, if its residues can form solids, and its carbon graphite, with no barrier": [770, 15000, 130000, 150000, 140000, 140000, 130000], "C left in broken ligands by its first dose": [0, 0, 0, 0, 0, 0, 0]}, "rev-vdW-DF2, if every adsorbate crowds every other": {"50 °C": "no growth of Ru", "75 °C": "unlimited growth", "100 to 250 °C": "unlimited growth, with solid C favoured", "275 to 425 °C": "unlimited growth", "450 to 525 °C": "unlimited growth, with solid C favoured", "550 to 650 °C": "unlimited growth"}}, "one_simulated_cycle": {"about": "Cycle 100 of rev-vdW-DF2's simulation at 75 °C, on each nm². Only the largest amounts are given.", "doses": [{"dose": "Ru(CO)5", "gases_given_off_less_taken_up": {"CO(g)": 4.0, "Ru(CO)5(g)": -0.91, "H2(g)": 0.0096}, "left_after_its_purge": {"N*": 5.3, "CCO*": 5.1, "H*": 3.0, "CO*": 2.3, "Ru(CO)5*": 0.8, "CH*": 0.33}}, {"dose": "(CH3)2NNH2", "gases_given_off_less_taken_up": {"CO(g)": 0.48, "H2(g)": 0.021, "Ru(CO)5(g)": 0.014, "(CH3)2NNH2(g)": -0.0051, "HCN(g)": 0.0051}, "left_after_its_purge": {"N*": 5.3, "CCO*": 5.1, "CO*": 4.0, "H*": 3.0, "Ru(CO)5*": 0.36, "CH*": 0.32}}], "atoms_still_piling_up_in_each_cycle": {"C": 0.0078, "N": 0.0051}}, "simulated_window_up_to_400_°C": {"rev-vdW-DF2": "none", "r²SCAN+rVV10": "none", "optB88-vdW": "none", "RPBE": "none", "agreement": "No functional has one.", "rev-vdW-DF2, if every adsorbate crowds every other": "none"}}